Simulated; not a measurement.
{"formula": "CuGa2O4", "space_group": "Imma", "property": "surface energy and band edges", "of": {"face": "(1 0 0)", "termination": "half a plane of CuO2, with Ga2O2 at 1.36 Å beneath it as cut"}, "method": {"name": "r²SCAN on a slab, with HSE06 for the band edges that are marked so", "program": "dft", "known_error": "Magnets with a gap are untested, and on ten faces of other crystals ionisation energies were on average 0.8 eV too low in r²SCAN and 0.4 eV off in HSE06, and up to 1.7 and 1.1 too low."}, "notes": ["The slab was started in the crystal's magnetic order, and no other was tried at the face.", "The band edges are the crystal's own, and leave out the face's states in the gap.", "The moments are sizes, for each element's outermost atoms, however deep those lie. Each is within a sphere whose radius is about 0.4 of its atom's shortest bond, so a change in that bond at the face changes the value by that alone.", "The cut leaves half of one plane on each side, and a face that ends in a whole plane can have very different values.", "The cut breaks 11.9 Cu–O (1.97 to 2.30 Å) and 7.9 Ga–O (1.86 to 1.87 Å) bonds per nm², for the two new faces together.", "The slab's atoms weren't shaken in DFT, so any distortion that orders the orbitals at the face may have been missed. In our tests with a U on six faces whose ions have a choice of orbitals, shaking lowered two surface energies, by 12 and 23%.", "The slab is bare and stoichiometric. A learned potential (PET-OMat) chose its cut and starting positions, from which r²SCAN relaxed it, with its middle held. A reconstruction may have been missed.", "The remaining notes are on the crystal's structure and ground state.", "r²SCAN can choose the wrong magnetic order, or give one to a crystal that really has none."], "caution": "Some of these results are doubtful; see the notes after them.", "structure": {"cell": {"a": 5.672, "b": 5.782, "c": 8.718}, "sites": [["Cu", "4c", 0.25, 0.25, 0.25], ["Ga", "4a", 0, 0, 0], ["Ga", "4e", 0, 0.25, 0.6403], ["O", "8h", 0, 0.0148, 0.2329], ["O", "8i", 0.2354, 0.25, 0.9866]], "relaxed_in": "r²SCAN", "starting_structure": "a calculated one from the Materials Project", "slab": {"atoms": 168, "thickness_A": 17.0, "surface_cell": {"a": 8.72, "b": 11.56, "gamma": 90.0}}}, "values": {"surface_energy_J_per_m2": 1.21, "ionisation_energy_eV": 6.18, "electron_affinity_eV": 5.0, "ionisation_energy_hse06_eV": 7.64, "electron_affinity_hse06_eV": 4.44, "gap_at_face_eV": 0.5, "empty_surface_states_below_conduction_bottom_eV": 0.68, "tensile_surface_stress_averaged_over_directions_N_per_m": 1.4, "outer_atoms_move_out_from_slab_middle_A": {"O": {"least": -0.26, "greatest": -0.01}, "Cu": -0.36}, "moment_within_spheres_of_topmost_atoms_μB": {"Cu": 0.65}, "their_moment_within_spheres_in_the_crystal_μB": {"Cu": 0.68}}, "ground_state": {"method": "r²SCAN", "program": "dft", "energy_above_hull_meV_per_atom": 35, "magnetic_order": "antiferromagnetic"}, "notes_on_the_results": {"notes": ["Relaxing forms new Ga–O bonds of 1.89 Å in place of severed ones.", "It moves Ga atoms by up to 1.7 Å, so the values are of a face that has rearranged, and may no longer end as it was cut.", "The surface stress isn't converged with thickness: a thinner slab gives 1.2 N/m.", "The remaining notes are on the crystal's structure and ground state.", "Learned potentials relaxed some other structures of this formula and put them higher, and DFT didn't calculate them, so one may still be lower.", "Without a U, the gap in r²SCAN of a compound with moments on an open d shell can be several times too narrow."]}, "run_times": {"this_property": ["The learned potential PET-OMat, first guess at the structure, which DFT may not use (28 atoms): 9 s on 4 vCPUs (Intel Xeon).", "The learned potential PET-OMat, screening and relaxations of candidate slabs, 4 runs: from 2.7 min (at most 96 atoms, 1 face) to 9.1 min (at most 200 atoms, 7 faces) on 16 vCPUs, summing to 21 min.", "r²SCAN relaxation in a fixed cell, 8 runs (spin-polarised, cell with vacuum): from 70 s (84 atoms, 4 k-points, 6 steps) to 8.3 min (84 atoms, 28 k-points, 5 steps) on 16 vCPUs (AMD EPYC), summing to 37 min.", "r²SCAN relaxation in a fixed cell (140 atoms, 28 k-points, spin-polarised, cell with vacuum, 7 steps): 13 min on 32 vCPUs (AMD EPYC).", "r²SCAN single point, 17 runs (spin-polarised): from 19 s (28 atoms, 48 k-points) to 9.7 min (84 atoms, 60 k-points, cell with vacuum) on 16 vCPUs (AMD EPYC), summing to 48 min.", "r²SCAN single point, 2 runs (140 atoms, 60 k-points, spin-polarised, cell with vacuum): 6.3 to 22 min each on 32 vCPUs.", "r²SCAN single point with band energies, 4 runs (spin-polarised): from 8 s (28 atoms, 30 k-points, bands at 1 k-point) to 12 min (140 atoms, 15 k-points, bands at 22 k-points, cell with vacuum) on 16 vCPUs (AMD EPYC), summing to 36 min.", "r²SCAN single point with band energies (140 atoms, 60 k-points, bands at 22 k-points, spin-polarised, cell with vacuum): 24 min on 32 vCPUs (Intel Xeon).", "HSE06 single point with band energies (28 atoms, 30 k-points, bands at 2 k-points, spin-polarised): 83 s on 16 vCPUs (AMD EPYC).", "HSE06 single point, 4 runs (spin-polarised, cell with vacuum): from 4.3 min (84 atoms, 4 k-points) to 20 min (84 atoms, 8 k-points) on 16 vCPUs (AMD EPYC), summing to 47 min.", "Together these used 86 vCPU-hours.", "These runs were for 4 cuts of its faces together."]}}